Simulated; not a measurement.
{"formula": "Ca2ZnN2", "space_group": "I4/mmm", "property": "band gap's change with temperature", "method": {"name": "the non-adiabatic theory of Allen, Heine and Cardona, with r²SCAN's electrons and harmonic phonons from displaced atoms in a supercell, and a learned potential's thermal expansion", "program": "VASP 6.6.1, with our DFT code for the Born charges, the electronic permittivity and the expansion's effect on the gap; UPET 0.3.1 for the learned potentials; phonopy 4.13.0 to test the phonons; and our own scripts for the force constants, the longest polar waves, Fröhlich's estimate and the expansion", "known_error": "In our tests on tetrahedral group IV, III–V and II–VI semiconductors, 12 slopes near 300 K were typically 12% off measurement, mostly too gentle, and 15 zero-point shifts 40% off (most against the values in Miglio et al., arXiv:2011.12765), mostly too large in size, but other crystals may err far more: in LiH the method missed nearly all of the gap's measured fall from 0 to 300 K."}, "notes": ["Each shift, and each change of the cell, is from the static crystal, whose atoms are at rest. A band edge's shift is positive upward in energy. The edges' wave vectors are the ground state's, and a real or warm crystal may order its valleys otherwise. Excitons, spin–orbit coupling and the phonons' anharmonicity are left out.", "The thermal expansion is by the quasi-harmonic approximation to first order, in the learned potential PET-OMAD, on a structure that the potential relaxed and DFT didn't. Its strains are put on the cell that is given, and DFT gives their effect on the gap.", "Such potentials' expansions are typically 10 to 20% off measurement, and sometimes far more, and they often err on which axis expands more.", "The phonons were calculated in one supercell, of 80 atoms and with one wave vector for its electrons, and interpolated to a mesh of 24×24×24, with a correction for longer polar waves.", "A broadening of the levels by 20 meV leaves the polar phonons' part of the slope unsure by about 20%, and usually too steep.", "Fröhlich's binding, αħω, is what the field of the polar phonons alone would give a carrier at its band edge, and is only for comparison. Its mass is the square of the mean of √m over directions and over the edge's bands, a polar phonon's energy from the edge.", "A band edge's k is in the reciprocal vectors of the cell that is given.", "The gap at 300 K is the ground state's gap plus the shift, so it has that gap's error."], "values": {"slope_at_300_K_meV_per_K": -0.19, "zero_point_shift_meV": -192, "shift_at_300_K_meV": -217, "change_from_0_to_300_K_meV": -25, "band_gap_at_300_K_in_r²SCAN_eV": 0.79, "by_vibrations_at_a_fixed_lattice": {"slope_at_300_K_meV_per_K": -0.26, "zero_point_shift_meV": -209, "shift_at_300_K_meV": -247}, "by_thermal_expansion": {"slope_at_300_K_meV_per_K": 0.08, "zero_point_shift_meV": 17, "shift_at_300_K_meV": 30}, "valence_edge_at_a_fixed_lattice": {"at": "the zone-boundary point k = (0, 0, 1)", "slope_at_300_K_meV_per_K": 0.09, "zero_point_shift_meV": 89, "shift_at_300_K_meV": 99}, "conduction_edge_at_a_fixed_lattice": {"at": "a point near k = (0.51, 0, 0.01)", "slope_at_300_K_meV_per_K": -0.18, "zero_point_shift_meV": -120, "shift_at_300_K_meV": -148}, "frohlich_coupling": {"hole": 1.7, "electron": 2.1}, "frohlich_binding_meV": {"hole": 97, "electron": 121}, "frohlich_mass_m_e": {"hole": 1.1, "electron": 1.8}, "mean_electronic_permittivity": 5.7, "mean_static_permittivity": 14.3, "mean_polar_phonon_meV": 57, "mean_phonon_meV": 36, "rms_displacement_along_one_axis_pm": {"N": {"0 K": 6.0, "300 K": 8.7}, "Ca": {"0 K": 4.7, "300 K": 8.1}, "Zn": {"0 K": 4.4, "300 K": 8.6}}, "volume_change_in_a_learned_potential_percent": {"0 K": 0.83, "300 K": 1.49}, "axes_change_at_300_K_in_a_learned_potential_percent": {"a": 0.5, "c": 0.48}}, "measured": ["Measured: band gap 1.6 eV (crystalline Ca2ZnN2, powder)."], "structure": {"cell": {"a": 3.571, "c": 12.503}, "sites": [["Ca", "4e", 0, 0, 0.3369], ["Zn", "2a", 0, 0, 0], ["N", "4e", 0, 0, 0.1456]], "relaxed_in": "r²SCAN", "starting_structure": "a measured one from the Crystallography Open Database"}, "ground_state": {"method": "r²SCAN", "program": "our DFT code", "energy_above_hull_meV_per_atom": 0, "band_gap_eV": 1.01, "magnetic_order": "none"}, "notes_on_the_results": {"notes": ["A second learned potential, PET-MAD, gives its own expansion, likewise of a structure that it relaxed, which moves the gap by +19 meV at 0 K and +37 meV at 300 K, with a slope of +0.096 meV/K.", "Halving that mesh moves the shifts at 0 and 300 K by 10 and 11 meV, and the slope by 0.02 meV/K.", "In VASP's runs for the vibrations, the gap between the wave vectors of the ground state's edges is 1.01 eV before any shift.", "The remaining notes are on the crystal's structure and ground state.", "At its size, the gap in r²SCAN is typically 20 to 40% too narrow, by our tests, and can be under half the real one."]}, "run_times": {"this_property": ["Our DFT code, r²SCAN single point, 8 runs (5 atoms): from 6 s (288 k-points) to 7 s (512 k-points) on 4 vCPUs (AMD EPYC), summing to 52 s.", "Our DFT code, r²SCAN DFPT permittivity and Born charges with their ground state (5 atoms, 288 k-points, further k-points of its own for the field's response): 21 s on 4 vCPUs (AMD EPYC).", "The learned potential PET-OMAD, relaxation, and quasi-harmonic phonons in supercells (5-atom unit cell): 70 s on 4 vCPUs (AMD EPYC).", "Our DFT code, r²SCAN single point with band energies, 9 runs (5 atoms, 147 k-points): from 4 s (bands at 5 k-points) to 6 s (bands at 51 k-points) on 4 vCPUs (AMD EPYC), summing to 47 s.", "The learned potential PET-MAD, relaxation, and quasi-harmonic phonons in supercells (5-atom unit cell): 1.7 min on 4 vCPUs (AMD EPYC)."]}}